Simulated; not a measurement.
{"formula": "Y2Si2O7", "space_group": "P2_1/m", "property": "point defect", "of": {"defect": "P on Si's site", "site": ["Si", "2e", 0.7131, 0.25, 0.1326]}, "method": {"name": "r²SCAN supercell at one k-point, searched from several starting structures in PBEsol, corrected for its size, and set against HSE06's band edges", "program": "VASP 6.6.1, with our DFT code for the band edges and the permittivity, and pydefect 0.10.1 for the correction", "known_error": "Twenty donors' levels were 0.15 eV from measured ones on average, but the seven deeper than 0.1 eV were 0.4 off and the worst 1.4; formation energies were 0.5 eV off for Schottky and Frenkel pairs, nearly all in halides, and a like calculation of neutral oxygen vacancies was 0.8 eV off."}, "notes": ["The remaining notes are on the crystal's structure and ground state.", "A real form can lie above another if it is made at high pressure or temperature. DFT can also misrank two forms, as r²SCAN puts rutile above anatase, and hcp Co above bcc.", "The gap in r²SCAN is typically 20 to 30% too narrow, by our tests."], "caution": "Some of these results are doubtful; see the notes after them.", "values": {"host_band_gap_eV": 7.07, "stable_charges": [1, -1], "transition_levels": [{"charges": "+1/-1", "above_valence_band_eV": 4.76, "below_conduction_band_eV": 2.31}], "formation_energy_with_fermi_level_at_valence_band_top_eV": {"+1": -3.36, "0": 2.29, "-1": 6.17}, "formation_energy_with_fermi_level_in_mid_gap_eV": 0.18, "growth_for_these_energies": {"favours_the_defect": "most", "chemical_potentials_from_elements_at_0_K_eV": {"P": 0.0, "Si": -1.4}, "in_equilibrium_with": ["elemental P", "solid Y₂SiO₅ from the Materials Project", "solid YPO₄ from the Materials Project"]}}, "structure": {"cell": {"a": 5.039, "b": 8.074, "c": 7.342, "beta": 108.82}, "sites": [["Y", "4f", 0.2296, 0.0079, 0.2521], ["Si", "2e", 0.1532, 0.25, 0.5732], ["Si", "2e", 0.7131, 0.25, 0.1326], ["O", "2e", 0.4279, 0.25, 0.1856], ["O", "2e", 0.9288, 0.25, 0.6872], ["O", "2e", 0.9897, 0.25, 0.3354], ["O", "4f", 0.2173, 0.5847, 0.9663], ["O", "4f", 0.3305, 0.0805, 0.5934]], "relaxed_in": "r²SCAN", "starting_structure": "a calculated one from the Materials Project"}, "ground_state": {"method": "r²SCAN", "program": "our DFT code", "energy_above_hull_meV_per_atom": 6, "magnetic_order": "none"}, "notes_on_the_results": {"notes": ["Charges from +1 to −1 were calculated, in a supercell of 66 atoms whose images lie 9.5 Å apart. There, at one mean-value k-point, away from Γ, VASP relaxed 13 defect structures with PBEsol, and then, with r²SCAN, the best at each charge that the defect held. A relaxation stops, often at its first step in the second functional, once it is predicted to gain under 4 meV more in the first or 8 meV in the second, and that gain is counted. One that runs out of steps may have up to 50 meV left. The size correction (after Kumagai and Oba) uses a static permittivity of 8.8 to 10.1 by axis. Of two sites it is on the one that is lowest at a charge of +1, by 0.07 eV in PBEsol. Its other charges were started only there, and on another site its levels may differ.", "Aligned by the mean electrostatic potential, HSE06's valence-band top lies 0.82 eV below r²SCAN's, and its conduction-band bottom 0.27 eV above r²SCAN's, whose gap is 5.98 eV with the supercell's settings. Unless it is said below, a deep level stays put while those edges move, so its depth changes by that edge's shift.", "The level (+1/−1) takes more than one electron at once (negative U), and there the charge 0 lies 0.89 eV higher.", "At a charge of +1, it has 4 O at 1.52 to 1.60 Å, where Si had 4 O at 1.61 to 1.68 Å. At a charge of −1, it has 3 O at 1.60 Å, where Si had 4 O at 1.61 to 1.68 Å (of which 1 O is now 2.91 Å away), and lies 1.1 Å off the site.", "O₂ is taken as no richer than at 1000 K and 1 bar, and all else is at 0 K. With the Fermi level less than 3.36 eV above the valence-band top, or less than 0.91 eV below the conduction-band bottom, its energy is below zero, so it would form until it had pushed the Fermi level back.", "Only the nearest neighbours are listed, so longer bonds may be left out. HSE06 often makes so wide a gap too narrow, by a few tenths of an eV or, in the widest, by over 2 eV, so levels may lie further from one edge or both than is given, and one just inside the true gap may be missed. The edges' error also passes into the formation energies of charged states, and of those with a shallow or localised carrier.", "The remaining notes are on the crystal's structure and ground state.", "The crystal lies 6 meV per atom above another structure of this formula, a measured one (COD 2013549) in space group C2/m."]}, "run_times": {"this_property": ["Our DFT code, r²SCAN single point (22 atoms, 36 k-points): 6 s on 4 vCPUs (AMD EPYC 9R45).", "Our DFT code, HSE06 single point with band energies (22 atoms, 24 k-points, bands at 1 k-point): 43 s on 16 vCPUs (AMD EPYC).", "Our DFT code, r²SCAN single point with band energies (22 atoms, 72 k-points, bands at 4 k-points): 31 s on 4 vCPUs (Intel Xeon Platinum 8259CL).", "Our DFT code, r²SCAN DFPT Γ-point phonons, permittivity and Born charges with their ground state (22 atoms, 36 k-points, further k-points of its own for the field's response): 3.3 min on 4 vCPUs (Intel Xeon Platinum 8259CL).", "pydefect, finite-size charge corrections, 12 runs: 2 to 3 s each on 4 vCPUs (AMD EPYC), summing to 31 s.", "Its runs, timed or not, include those on the perfect crystal, and any on an element, but not those behind its hull of competing phases."]}}